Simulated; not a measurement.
{"formula": "BaSr2O3", "space_group": "P-3m1", "property": "point defect", "of": {"defect": "interstitial Sr"}, "method": {"name": "r²SCAN supercell at one k-point, searched from several starting structures in PBEsol, relaxed in VASP, given its energies by single points in our DFT code, corrected for its size, and set against HSE06's band edges", "program": "VASP 6.6.1 for the supercells' structures, with our DFT code for their energies, our DFT code for the band edges and the permittivity, and pydefect 0.10.1 for the correction", "known_error": "This sort of defect wasn't checked systematically, but donors' levels deeper than 0.1 eV were 0.4 eV from measured ones on average, and anion vacancies' 0.6 eV; formation energies were 0.5 eV off for Schottky and Frenkel pairs, nearly all in halides, and a like calculation of neutral oxygen vacancies was 0.8 eV off. All those tests but the oxygen vacancies' had VASP's energies for the supercells, and not our DFT code's. The cells weren't relaxed again in our DFT code, which would usually change the energies only slightly."}, "notes": ["Charges from +2 to 0 were calculated, in a supercell of 54 atoms whose images lie 11.2 Å apart. There, at one mean-value k-point, away from Γ, VASP relaxed seven defect structures with PBEsol, and then, with r²SCAN, the best at each charge that the defect held. A relaxation stops, often at its first step in the second functional, once it is predicted to gain under 4 meV more in the first or 8 meV in the second, and that gain is counted. One that runs out of steps may have up to 50 meV left. The size correction (after Kumagai and Oba) uses a static permittivity of 23 to 25 by axis.", "Only its likeliest places were calculated, so a lower one may have been missed. Only the nearest neighbours are listed, so longer bonds may be left out. HSE06 often makes so wide a gap too narrow, by a few tenths of an eV or, in the widest, by over 2 eV, so levels may lie further from one edge or both than is given, and one just inside the true gap may be missed. The edges' error also passes into the formation energies of charged states, and of those with a shallow or localised carrier.", "The remaining notes are on the crystal's structure and ground state.", "The gap in r²SCAN is typically 20 to 30% too narrow, by our tests."], "caution": "Some of these results are doubtful; see the notes after them.", "values": {"host_band_gap_eV": 4.16, "stable_charges": [2, 1, 0], "further_charges_may_be_stable": true, "transition_levels": [{"charges": "+2/+1", "above_valence_band_eV": 4.11, "below_conduction_band_eV": 0.05, "kind": "shallow donor"}, {"charges": "+1/0", "above_valence_band_eV": 4.14, "below_conduction_band_eV": 0.01, "kind": "shallow donor"}], "formation_energy_with_fermi_level_at_valence_band_top_eV": {"+2": -2.41, "+1": 1.7, "0": 5.84}, "formation_energy_with_fermi_level_in_mid_gap_eV": 1.75, "growth_for_these_energies": {"favours_the_defect": "most", "chemical_potentials_from_elements_at_0_K_eV": {"Sr": -0.49}, "in_equilibrium_with": ["the phases into which the crystal would decompose, in its place", "solid BaO from the Materials Project", "solid SrO from the Materials Project", "solid Ba₂O from our own calculations"]}, "opposite_growth": {"chemical_potentials_from_elements_at_0_K_eV": {"Sr": -4.85}, "in_equilibrium_with": ["the phases into which the crystal would decompose, in its place", "O₂ gas at 1000 K and 1 bar", "solid SrO from the Materials Project"], "adds_to_formation_energy_eV": 4.36}}, "structure": {"cell": {"a": 3.731, "c": 9.195}, "sites": [["Ba", "1a", 0, 0, 0], ["Sr", "2d", "1/3", "2/3", 0.3404], ["O", "1b", 0, 0, 0.5], ["O", "2d", "1/3", "2/3", 0.8189]], "relaxed_in": "r²SCAN", "starting_structure": "a calculated one from the Open Quantum Materials Database"}, "ground_state": {"method": "r²SCAN", "program": "our DFT code", "energy_above_hull_meV_per_atom": 20, "magnetic_order": "none"}, "notes_on_the_results": {"notes": ["Aligned by the mean electrostatic potential, HSE06's valence-band top lies 0.74 eV below r²SCAN's, and its conduction-band bottom 0.32 eV above r²SCAN's, whose gap is 3.09 eV with the supercell's settings. Unless it is said below, a deep level stays put while those edges move, so its depth changes by that edge's shift.", "The formation energies and levels are from single points in our DFT code with r²SCAN, at the same k-point, on the structures that VASP relaxed: the perfect cell's and the defect's at charges of +2 and 0. The elements' energies are our DFT code's too, as the chemical potentials are. The structures, the spins, the orbitals that decide which states count and the band masses are VASP's. So are r²SCAN's own gap and band edges above.", "The level (+2/+1) is shallow: no deeper state of its electron was found by a search that began in PBEsol, and a hydrogen-like model with a calculated band mass of 0.53 free-electron masses binds it by roughly 0.048 eV. The level (+1/0) is shallow: no deeper state of its electron was found by a search that began in PBEsol, and a hydrogen-like model with a calculated band mass of 0.53 free-electron masses binds it by roughly 0.012 eV.", "At a charge of +2, it has 4 O at 2.30 Å, and one Ba atom has moved 0.7 Å away from it.", "At a charge of 0 it or the atoms near it can rearrange, but the best such structure that was found misses being stable by 0.53 eV where it comes nearest: it has 4 O at 2.29 to 2.47 Å and 1 Sr at 2.76 Å.", "These energies put the crystal 20 meV per atom above its competing phases of other formulas, which is within the functional's error, so it is taken as level with them, which narrows the chemical potentials' range or fixes them. From its element at 0 K, whatever else that would form, it costs 0.49 eV less.", "No run was made at a negative charge, since the search stops where PBEsol shows no level of the defect's own for more electrons, so such a state isn't ruled out.", "O₂ is taken as no richer than at 1000 K and 1 bar, and all else is at 0 K. With the Fermi level less than 1.20 eV above the valence-band top its energy is below zero, so it would form until it had pushed the Fermi level back."]}, "run_times": {"this_property": ["Our DFT code, r²SCAN single point, 4 runs: from 3 s (6 atoms, 72 k-points) to 39 s (55 atoms, 1 k-point) on 4 vCPUs (Intel Xeon), summing to 97 s.", "Our DFT code, HSE06 single point with band energies (6 atoms, 50 k-points, bands at 1 k-point): 14 s on 16 vCPUs (AMD EPYC).", "Our DFT code, r²SCAN single point with band energies (6 atoms, 243 k-points, bands at 4 k-points): 5 s on 4 vCPUs (Intel Xeon 6975P-C).", "Our DFT code, r²SCAN DFPT Γ-point phonons, permittivity and Born charges with their ground state (6 atoms, 72 k-points, further k-points of its own for the field's response): 23 s on 4 vCPUs (Intel Xeon Platinum 8488C).", "pydefect, finite-size charge corrections, 6 runs: 2 to 3 s each on 4 vCPUs (AMD EPYC), summing to 15 s.", "Its runs, timed or not, include those on the perfect crystal, and any on an element, but not those behind its hull of competing phases."]}}